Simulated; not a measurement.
{"fragment": "CH2C(N)NH", "formula": "C2H3N2", "face": "NiSi(111)", "about": "Part of a network of reactions for the thermal atomic layer deposition of NiSi on itself. The slab was cut from the crystal at rev-vdW-DF2's lattice (a = 5.156, b = 3.364, c = 5.600 Å), and is 8.2 Å thick, with its lowest 57% of atoms held and Ni and Si outermost. In rev-vdW-DF2 it had the lowest surface energy, by only 1 to 3%, of 39 endings of 9 low-index faces that aren't polar, each in its smallest cell, at chemical potentials midway between those of the film's equilibria with its two neighbouring solids. In rev-vdW-DF2's tests of this slab with Cl, CO and an adatom, a finer k-mesh than the energies' moved an energy of adsorption by up to 0.01 eV (0.8%), a wider cell (where the site was the same) by 0.009 eV (0.7%), and more held layers by 0.03 eV (2.3%), where the percentages are of those energies' mean size.", "method": "Plane-wave PAW DFT. rev-vdW-DF2 made the structures and vibrations, from starts that learned potentials proposed, and r²SCAN+rVV10, optB88-vdW and RPBE are single points on those structures. optB88-vdW is close kin to rev-vdW-DF2, so their agreement shows little, and RPBE has no dispersion, so it binds large fragments too weakly. A star marks what is adsorbed. Each fragment is alone in its cell on a clean face, where a film that grows is crowded and rough. Energies are electronic, with no zero-point energy unless they say so. The slab is Ni42Si48, with its lowest 51 atoms held, in a cell of 1.16 nm² by 25 Å, with a dipole correction. Its k-mesh is 2×2 shifted for structures and 3×3 shifted for energies, which are extrapolated from a Gaussian smearing of 0.2 eV. Each energy had a search for lower electronic states. rev-vdW-DF2's also tested for a magnet, and the other methods have spin only where it found one. Free molecules and solids were relaxed in rev-vdW-DF2 too, in cells and meshes of their own, and each method has one cutoff for them and the slab. Atoms count as bonded within 1.22 times the sum of their covalent radii plus 0.1 Å, and hollows of different stacking aren't told apart. Wavenumbers are with the slab held still, so by the reduced mass the stretch of a bond to one of its atoms is too low, by up to about half where that atom is much the lighter.", "search": "The learned potential PET-MAD relaxed 112 starts, which were made by docking it at random sites. It then tried 64 changes to the lowest. Another learned potential relaxed 144 more starts. DFT relaxed 2 of the proposed structures.", "known_errors": ["Against 9 binding energies of H, O and small molecules on Ru, Rh and Ir, derived from measurements, the mean absolute error was 0.33 eV (29% of the mean size) in rev-vdW-DF2, 0.49 (43%) in r²SCAN+rVV10, 0.33 (29%) in optB88-vdW and 0.29 (25%) in RPBE. In rev-vdW-DF2, all of them were too strong. RPBE's error is mostly that of NH₃ and two alkanes, which it binds too weakly or not at all. In rev-vdW-DF2, 7 differences between them of over 0.2 eV (0.61 on average) were 25% off, and 100% had the right sign. So rev-vdW-DF2 missed our pass mark (0.2 eV and 25%, with differences under 50% off and 85% right in sign). Trends between faces are barely tested. No measured case had a halogen, a precursor or a large ligand, or was on Mo or a compound.", "A random 75 early fragments were searched again, about three times as hard and from another seed. In rev-vdW-DF2 that found a state over 0.1 eV lower (3% of a mean formation energy) in 6 of them, by at most 0.8 eV. The larger ones among them had had about 50 to 65 starts on PET-MAD, where later ones have 112."], "first_starts_that_became_something_else_on_PET-MAD": {"cyclo[C(NH)CH2N]*": 5, "cyclo[C(CH2)NHN]*": 3, "CH2CN* + NH*": 2}, "formation_energy_eV": {"reaction": "2 CH4(g) + 2 NH3(g) → CH2C(N)NH* + 5.5 H2(g)", "rev-vdW-DF2": 1.44, "r²SCAN+rVV10": 1.58, "optB88-vdW": 1.34, "RPBE": 2.88, "range": "1.54 eV, 85% of their mean size (0.24 eV without RPBE)", "signs": "agree"}, "in_rev-vdW-DF2": {"bonded": "C to 1 Si; N to 1 Ni and 1 Si; N to 1 Si", "bonds_to_the_slab_Å": {"C1–Si(s)": [2.0], "N5–Si(s)": [1.74], "N5–Ni(s)": [1.95], "N6–Si(s)": [1.86]}, "own_bonds_Å": {"C1–H2": 1.1, "C1–H3": 1.1, "C1–C4": 1.48, "C4–N5": 1.33, "C4–N6": 1.35, "N6–H7": 1.02}, "bader_charge_e": -2.02, "bader_charges_e": {"C1": -0.54, "H2": 0.03, "H3": 0.04, "C4": 1.0, "N5": -1.55, "N6": -1.38, "H7": 0.37}, "work_function_eV": {"clean": 4.92, "with_it": 4.48}, "d_band_centre_of_the_bonded_atoms_when_clean_eV": -2.02, "largest_move_of_a_slab_atom_Å": 0.44, "poses_and_their_eV_above_it_on_the_structures_mesh": [["C to 1 Si; N to 1 Ni and 1 Si; N to 1 Si", 0.0], ["C to 1 Si; N to 1 Ni and 1 Si; N to 1 Si", 0.02]], "structure_Å": "C1 0.00 0.00 1.79; H2 0.63 0.58 2.48; H3 -0.14 -1.02 2.16; C4 -1.27 0.67 1.45; N5 -2.25 0.03 0.84; N6 -1.36 2.03 1.45; H7 -0.59 2.50 1.94; Si(s) 0.90 -0.13 0.01; Si(s) -2.25 -1.37 -0.21; Ni(s) -3.70 0.83 -0.20; Si(s) -1.73 2.60 -0.27"}, "run_times": ["a search for a fragment's poses with the learned potential PET-MAD (97 atoms): 758 s on 16 vCPUs (Intel Xeon).", "relaxations with a learned potential, and not DFT (97 atoms): 25 s on one shared H100.", "rev-vdW-DF2 relaxation of a slab, 3 runs (90 to 97 atoms): 40 to 280 s each on 16 vCPUs (AMD EPYC, Intel Xeon).", "rev-vdW-DF2 single point on a slab, with a search for lower electronic states, 3 runs (90 to 97 atoms): 27 to 448 s each on 16 vCPUs (AMD EPYC).", "r²SCAN+rVV10 single point on a slab, with a search for lower electronic states, 2 runs (90 to 97 atoms): 126 to 180 s each on 16 vCPUs (AMD EPYC).", "optB88-vdW single point on a slab, with a search for lower electronic states, 2 runs (90 to 97 atoms): 44 to 137 s each on 16 vCPUs (AMD EPYC, Intel Xeon).", "RPBE single point on a slab, with a search for lower electronic states, 2 runs (90 to 97 atoms): 29 to 102 s each on 16 vCPUs (AMD EPYC, Intel Xeon).", "rev-vdW-DF2 force constants of an adsorbate by finite differences in the DFT code, 2 runs (97 atoms): 358 to 366 s each on 16 vCPUs (AMD EPYC, Intel Xeon)."]}